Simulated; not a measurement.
{"formula": "Cr2O2BrF", "space_group": "Pmm2", "property": "effective masses", "method": {"name": "r²SCAN+U+rVV10 without spin–orbit coupling or phonons, as the bare bands' conductivity masses, averaged over each edge's carriers at 300 K", "program": "The DFT code and BoltzTraP2 26.3.1", "known_error": "We have no test on magnets, whose masses depend strongly on the functional and the U."}, "notes": ["The layers lie in the ab plane.", "A carrier's mass is the harmonic mean over directions.", "The distance to the next band is the least at one k-point, among the states within 0.1 eV of the edge.", "A density-of-states mass is that of one band with both spins which would hold as many carriers.", "The moments are held in their order, which a real crystal may have lost at 300 K. Another order, even of nearly the same energy, can halve or double a heavy mass.", "Values are capped at 50 mₑ. A heavier mass is only rough, and the interpolation's noise can make it far too light.", "These masses can depend strongly on the U, and with the same U two codes differed by a quarter in one of our tests. Real carriers in such a crystal may hop as small polarons, which are left out.", "Coordinates of k are in the reciprocal axes of the conventional cell.", "The remaining notes are on the crystal's structure and ground state.", "In our tests on oxides, the gap in r²SCAN with a U missed measured ones by 0.5 eV on average, and was about as often too wide as too narrow.", "r²SCAN+U+rVV10 can choose the wrong magnetic order, or give one to a crystal that really has none."], "caution": "Some of these results are doubtful; see the notes after them.", "values": {"electron_mass_mₑ": 2.1, "electron_masses_by_direction_mₑ": {"along b": 1.1, "along a": 2.4, "along c": 9.0}, "electron_mass_within_layers_mₑ": 1.5, "electron_density_of_states_mass_mₑ": 2.5, "effective_density_of_conduction_states_at_300_K_per_cm3": 1e+20, "conduction_bottom_at": "near k = (0.3, 0, 0.5)", "distance_to_the_next_conduction_band_of_its_spin_eV": 0.08, "distance_to_the_conduction_bottom_of_the_other_spin_eV": 0.87, "hole_mass_mₑ": 1.4, "hole_masses_by_direction_mₑ": {"along b": 0.51, "along a": 6.3, "along c": "over 50"}, "hole_mass_within_layers_mₑ": 0.94, "hole_density_of_states_mass_mₑ": 2.2, "effective_density_of_valence_states_at_300_K_per_cm3": 8.3e+19, "valence_top_at": "zone-boundary point k = (0, 0, 0.5)", "distance_to_the_next_valence_band_of_its_spin_eV": 0.51, "distance_to_the_valence_top_of_the_other_spin_eV": 0.42}, "structure": {"cell": {"a": 3.129, "b": 3.87, "c": 6.993}, "sites": [["Cr", "1a", 0, 0, 0], ["Cr", "1d", 0.5, 0.5, 0.2413], ["O", "1b", 0, 0.5, 0.0573], ["O", "1c", 0.5, 0, 0.1827], ["Br", "1b", 0, 0.5, 0.5095], ["F", "1c", 0.5, 0, 0.8287]], "relaxed_in": "r²SCAN+U+rVV10 (U = 1 eV on Cr)", "starting_structure": "a calculated one from the Open Quantum Materials Database"}, "ground_state": {"method": "r²SCAN+U+rVV10", "program": "dft", "energy_above_hull_meV_per_atom": 83, "magnetic_order": "ferromagnetic", "kind_of_order_is_decided_in_this_method": false}, "notes_on_the_results": {"notes": ["Holes, whose edge lies at the zone-boundary point k = (0, 0, 0.5): 0.51 mₑ along b, 6.31 along a and 52 along c, with a harmonic mean of 1.40. Within the layers the mass runs from 0.51 mₑ along b to 6.31 along a, with a harmonic mean of 0.94. Their density-of-states mass, that of one band with both spins which would hold as many carriers as all their valleys do, is 2.22 mₑ. At the edge's own wavevector, the next band of its spin lies 0.64 eV lower. Among the states within 0.1 eV of the edge, that vertical distance falls to about 0.51 eV. The other spin's edge lies about 0.42 eV lower.", "The gap of these bands, 1.94 eV, is well under HSE06's, 3.25, but HSE06 can overstate the gaps of such compounds, so either may be the nearer.", "The remaining notes are on the crystal's structure and ground state.", "The magnetic order is undecided, since the lowest states are too close to rank with confidence.", "The gap depends on the order: in r²SCAN+U+rVV10 and on the same k-points, another state, with opposed spins and no net moment, has a gap that is 0.06 eV wider."]}, "run_times": {"this_property": ["r²SCAN+U+rVV10 single point with band energies, 5 runs (6 atoms, 480 k-points, spin-polarised): from 12 s (bands at 120 k-points) to 28 s (bands at 250 k-points) on 16 vCPUs (Intel Xeon), summing to 1.7 min.", "r²SCAN+U+rVV10 single point with band energies (6 atoms, 480 k-points, bands at 1 k-point, spin-polarised): 38 s on 4 vCPUs (Intel Xeon).", "BoltzTraP2, band interpolation and Boltzmann transport (6 atoms, 5 bands, 606 irreducible k-points): 10 s on 4 vCPUs (AMD EPYC).", "Together these used 30 vCPU-minutes."]}}